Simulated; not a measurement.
{"series": "A metal's adatom takes a ligand from the terrace and desorbs (the element that it takes: F; the atoms of that element that it already has: 5; its other ligands, which are O atoms: 0; the atoms of that element on the cell's terrace: 1)", "what_changes": "the metal and its face", "about": "These values are gathered from the members' own records, and the series may have further members that aren't given here. A pair of members is compared in the methods that have both. The methods disagree on it if two put it in opposite orders, each by more than any stated margin, and it's otherwise too close to tell if one is within that margin. Signs are counted likewise. A percentage is null where the mean size is within the margin. Agreement between methods doesn't show that they're right.", "quantities": [{"quantity": "the barrier to the ligand's uptake, from the lowest earlier minimum, in eV", "methods_and_checks": [{"for": ["Ir on Ir(111)", "Mo on Mo(110)", "Pt on Pt(111)", "Re on Re(0001)", "Ru on Ru(0001)", "W on W(110)"], "about": "Plane-wave PAW DFT on slabs in the DFT code, with no zero-point terms. A learned potential proposed the structures, r²SCAN+rVV10 converged them, and any other method is a single point on those. This sort of step hasn't been checked against measurements. In a related check of 14 measured bonds of H, O, Cl and I atoms to metals, r²SCAN+rVV10 overbound by a mean 12% (28% in the four with a halogen), where RPBE erred by 5%. RPBE has no dispersion term, so can put a state that dispersion binds, as it does a large adsorbed molecule, far too high. The methods' agreement is therefore also counted without it. Each member's path starts from just one arrangement. So a difference of several tenths of an eV, or as much as a barrier itself, may only reflect the side from which the ligand comes, or a missed path."}, {"for": ["Ru on Ru(10-10)"], "about": "Plane-wave PAW DFT on slabs in the DFT code, with no zero-point terms. A learned potential proposed the structures, r²SCAN+rVV10 converged them, and any other method is a single point on those. This sort of step hasn't been checked against measurements. In a related check of 14 measured bonds of H, O, Cl and I atoms to metals, r²SCAN+rVV10 overbound by a mean 12% (28% in the four with a halogen), where RPBE erred by 5%. The methods' agreement is therefore also counted without them. Each member's path starts from just one arrangement. So a difference of several tenths of an eV, or as much as a barrier itself, may only reflect the side from which the ligand comes, or a missed path."}], "agreement": {"margin": 0.03, "all methods but RPBE": {"on_each_pair's_order": {"agree": 1, "disagree": 0}}, "all methods": {"on_each_pair's_order": {"agree": 1, "disagree": 0}}, "rev-vdW-DF2 against r²SCAN+rVV10": {"on_each_pair's_order": {"agree": 1, "disagree": 0}, "mean_difference": -0.175, "mean_absolute_difference_as_percent_of_the_mean_size": 10.3}, "RPBE against r²SCAN+rVV10": {"on_each_pair's_order": {"agree": 1, "disagree": 0}, "mean_difference": -0.23, "mean_absolute_difference_as_percent_of_the_mean_size": 13.5}}}, {"quantity": "the reaction energy of the ligand's uptake, to the lowest adsorbed product found, in eV"}, {"quantity": "the desorption energy of the lowest adsorbed product found, in eV"}, {"quantity": "the reaction energy, to the product in the gas, in eV", "methods_and_checks": [{"for": ["Ir on Ir(111)", "Mo on Mo(110)", "Pt on Pt(111)", "Re on Re(0001)", "Ru on Ru(0001)", "W on W(110)"], "about": "Plane-wave PAW DFT on slabs in the DFT code, with no zero-point terms. A learned potential proposed the structures, r²SCAN+rVV10 converged them, and any other method is a single point on those. This sort of step hasn't been checked against measurements. In a related check of 14 measured bonds of H, O, Cl and I atoms to metals, r²SCAN+rVV10 overbound by a mean 12% (28% in the four with a halogen), where RPBE erred by 5%. RPBE has no dispersion term, so can put a state that dispersion binds, as it does a large adsorbed molecule, far too high. The methods' agreement is therefore also counted without it."}, {"for": ["Ru on Ru(10-10)"], "about": "Plane-wave PAW DFT on slabs in the DFT code, with no zero-point terms. A learned potential proposed the structures, r²SCAN+rVV10 converged them, and any other method is a single point on those. This sort of step hasn't been checked against measurements. In a related check of 14 measured bonds of H, O, Cl and I atoms to metals, r²SCAN+rVV10 overbound by a mean 12% (28% in the four with a halogen), where RPBE erred by 5%. The methods' agreement is therefore also counted without them."}], "agreement": {"margin": 0.03, "all methods but RPBE": {"on_each_pair's_order": {"agree": 20, "disagree": 0, "too_close_to_tell": 1}}, "all methods": {"on_each_pair's_order": {"agree": 20, "disagree": 1}}, "rev-vdW-DF2 against r²SCAN+rVV10": {"on_each_pair's_order": {"agree": 20, "disagree": 0, "too_close_to_tell": 1}, "mean_difference": -0.791, "mean_absolute_difference_as_percent_of_the_mean_size": 15.9}, "RPBE against r²SCAN+rVV10": {"on_each_pair's_order": {"agree": 20, "disagree": 1}, "mean_difference": -2.35, "mean_absolute_difference_as_percent_of_the_mean_size": 47.0}}}]}